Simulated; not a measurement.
{"formula": "La4SnAs2S", "space_group": "P2/m", "property": "optical response and colour of a metal", "method": {"name": "r²SCAN+rVV10", "program": "dft", "known_error": "In our tests on 21 metals, its reflectance near 633 nm missed the measured one by 4 percentage points in the median, but by 19 to 28 in copper, TiN and AuAl₂, and in an earlier test by 38 in VN."}, "notes": ["The spectrum is that of independent particles, without local fields or spin–orbit coupling. The free electrons' damping isn't calculated, but taken as 0.1 eV. The transitions between bands are smeared by 0.1 eV, and their lifetimes, which would smooth peaks and dips, are left out.", "A reflectance is a flat surface's at normal incidence, and the colour is that of its mirror reflection in daylight. They and ε are means over polarisations. The film is free-standing and has that mean ε, and the sunlight is AM1.5G. The sphere is far smaller than the wavelength, and a value for a range is a mean over photon energy. The dip is the lowest clear local minimum from 390 to 750 nm, and its place is only rough.", "r²SCAN+rVV10 misplaces the f levels of La, so the transitions from or to them are unreliable.", "The lowest plasmon is taken as the first energy at which ε₁ rises through zero with an ε₂ under 2, or under 5 if that zero is sharp. The strongest peak of energy loss can lie far higher. Over 8 eV ε₁ often grazes zero, so the plasmon can be many eV wide, and another zero could have counted. Its energy hasn't been tested against measurement."], "structure": {"cell": {"a": 7.606, "b": 4.37, "c": 7.629, "beta": 109.28}, "sites": [["La", "2m", 0.2524, 0, 0.7442], ["La", "2n", 0.2603, 0.5, 0.259], ["Sn", "1a", 0, 0, 0], ["As", "1f", 0, 0.5, 0.5], ["As", "1g", 0.5, 0, 0.5], ["S", "1e", 0.5, 0.5, 0]], "relaxed_in": "r²SCAN+rVV10", "starting_structure": "a calculated one from the Alexandria database"}, "values": {"unscreened_plasma_energy_of_free_electrons_eV": 1.77, "least_unscreened_plasma_energy_over_polarisations_eV": 1.41, "polarisation_of_plasmon_and_onset": "in the direction in which the crystal conducts best", "lowest_plasmon_eV": 12.2, "interband_onset_eV": null, "reflectance_percent": {"450 nm": 31, "550 nm": 32, "633 nm": 31, "650 nm": 31}, "permittivity_at_633_nm": {"ε1": 6.0, "ε2": 7.5}, "dip_in_reflectance": {"wavelength_nm": 630, "reflectance_percent": 31}, "interband_ε2": {"0.5 eV": 23, "0.75 eV": 20, "1 eV": 14, "1.25 eV": 10, "1.5 eV": 9.2, "2 eV": 7.5, "3 eV": 7.8, "5 eV": 8.0}, "colour_CIELAB": {"L*": 63, "a*": -1, "b*": 0, "C*": 1}, "sunlight_absorbed_by_an_opaque_piece_percent": 64, "daylight_through_a_10_nm_film_percent": 47, "width_of_hyperbolic_range_eV": 0.0, "absorption_of_a_small_sphere_in_water_um2_per_um3": {"400 to 700 nm": 14, "700 to 1350 nm": 8.3}, "mean_interband_ε2_from_800_to_2500_nm": 15}, "ground_state": {"method": "r²SCAN+rVV10", "program": "dft", "energy_above_hull_meV_per_atom": 69, "magnetic_order": "none"}, "notes_on_the_results": {"notes": ["The free electrons' plasma energy is 1.77 eV (2.1 along b, 1.8 at 30° from c and 1.4 at 49° from a). The plasmon is given for light polarised in the direction in which the crystal conducts best. That polarisation's ε₁ first rises through zero at 0.39 eV, but with an ε₂ of 25 that is too damped to count as a plasmon. The lowest zero that is sharp, or has little loss, is the plasmon at 12.20 eV.", "Up to 8 eV, the mean ε₂ of the transitions between bands has a local peak of 23 at 0.6 eV. For light polarised in the direction in which the crystal conducts best, the ε₂ of the transitions between bands is already over 1 at 0.3 eV, the lowest energy that is looked at, so no onset is given. A clear window, in which it stays under 1 just above the plasmon, is looked for only where the plasmon lies under 5 eV.", "At 633 nm, depending on the polarisation, the reflectance runs from 30 to 32%, a contrast of 2 points.", "The absorption of a small sphere of it in water has no strong, clear peak between 0.5 and 5 eV, but rises to 45 μm² per μm³ by 5 eV. The sphere's plasmon needs ε₁ near −3.5 and a small ε₂.", "From 5.89 eV to 6.47 eV, ε₁ is negative for one polarisation and positive for another, and that is the widest of several such stretches. But to count as hyperbolic it has to be larger in size than ε₂ in both, and no such range is 0.05 eV wide. Within that stretch it comes nearest at 6.39 eV, where ε is −0.59 + 8.4i along b and 0.49 + 7.7i nearly perpendicular to the bc plane."]}, "run_times": {"this_property": ["r²SCAN+rVV10 single point with independent-particle optics (8 atoms, 250 k-points, 161 bands, k·p interpolation between the k-points): 41 s on 16 vCPUs (AMD EPYC)."]}}